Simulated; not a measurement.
{"formula": "Zr2TaCu6", "space_group": "P6/mmm", "property": "Bader charges", "method": {"name": "r²SCAN, with Bader's analysis of the density", "program": "our DFT code", "known_error": "In our tests on over 100 crystals, our DFT code's and VASP's mean charges of an element differed by 0.01 e in the median, and by about 0.3 e at most, in perchlorates, where our DFT code's match a calculation with all the electrons."}, "notes": ["A Bader charge is not an oxidation state: in a salt it's usually smaller, and in an alloy it also counts how the atoms share the space.", "Our own script averages the atoms' charges, and gives any maximum of the density on a bond between two like atoms of a non-metal or metalloid to those atoms.", "Electrons between the atoms, as in an electride, count as an atom's unless the density has a maximum there.", "The values leave out spin–orbit coupling."], "values": {"mean_charges_e": {"Zr": 1.25, "Ta": 0.95, "Cu": -0.57}, "mean_basin_volumes_Å3": {"Zr": 14.0, "Ta": 15.1, "Cu": 14.4}}, "structure": {"cell": {"a": 7.431, "c": 2.708}, "sites": [["Zr", "2c", "1/3", "2/3", 0], ["Ta", "1a", 0, 0, 0], ["Cu", "6k", 0.3292, 0, 0.5]], "relaxed_in": "r²SCAN", "starting_structure": "a calculated one from the Alexandria database"}, "ground_state": {"method": "r²SCAN", "program": "our DFT code", "energy_above_hull_meV_per_atom": 74, "magnetic_order": "none"}, "run_times": {"this_property": ["Our DFT code, r²SCAN single point with Bader charges (9 atoms, 882 k-points): 41 s on 4 vCPUs (Intel Xeon)."]}}